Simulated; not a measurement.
{"property": "how strain changes a point defect's energies", "host": "fcc Ag", "formula": "Ag", "defect": "Fe on a site of Ag", "symbol": "Fe_Ag", "method": "Plane-wave PAW DFT, in a supercell of 108 sites with 6×6×6 k-points, Methfessel–Paxton smearing of 0.2 eV and the defect's own symmetry, at 0 K and without vibrations, dispersion or spin–orbit coupling. It started on that site and was rattled and relaxed, and no other site was searched. PBEsol relaxed the atoms to 0.005 eV/Å without strain, and to 0.01 at each strain of the series. r²SCAN and RPBE each moved the atoms again, without strain. Each method has its own lattice and elastic constants, and its cutoff's middle is 390 eV in PBEsol, 570 eV in r²SCAN and 390 eV in RPBE. Each relaxed cell was searched for lower electronic states of that symmetry. A strained one starts from the unstrained structure and magnetic order, so another form may come lower under strain. Dipoles come from the stress less the perfect supercell's, averaged over the defect's own symmetry.", "known_error": "On about 4×4×4 k-points the main method (PBEsol, or RPBE in Fe, Co and Ni) missed 63 measured volumes of solutes and vacancies in elemental metals by just over 25% of their mean size on average, with every clear sign right, which narrowly fails a mark that was set beforehand. It was worst in iron and for both vacancies that were checked, whose contractions came out about twice the measured ones. No compound was checked. The series' departures from straight lines depend on the k-mesh, and are unsure.", "definitions": "Strain and stress are positive in tension. The conventional cell's a lies along x and its b in the plane of x and y, and tensors are listed as xx, yy, zz, yz, xz and xy. The elastic dipole is minus the formation energy's slope in the strain, with the atoms' chemical potentials fixed. The relaxation volume is that energy's slope in the pressure, where 1 Å³ is 6.24 meV/GPa. It's the crystal's change of volume at a fixed number of sites. An atom's listed neighbours are only its nearest, and may leave out bonds that are over about a tenth longer. Under biaxial strain the crystal is a film on the named plane with a free face, and under uniaxial stress a bar along the named direction with free sides, both by linear elasticity.", "notes": ["In this host even 6×6×6 k-points leave a solute's relaxation volume somewhat uncertain. ", "In r²SCAN the program doubted the state or energy of the defect (lowered_symmetry).", "In RPBE the program doubted the state or energy of the defect (lowered_symmetry)."], "host_crystal": {"space_group": "Fm-3m", "a_b_c_Å": {"PBEsol": [4.054, 4.054, 4.054]}, "volume_per_atom_Å3": {"PBEsol": 16.65}, "bulk_modulus_GPa": {"PBEsol": 119}, "elastic_constants_in_PBEsol_GPa": {"C11": 144, "C12": 106, "C44": 53}}, "structure_in_PBEsol": {"point_group_within_0.04_Å": "m-3m", "in_words": "One Fe has 12 Ag at 2.83 Å, and lies on a site of Ag, which in the perfect crystal has 12 neighbours at a mean 2.87 Å. The largest moments, in μB, are 2.98 on Fe.", "nearest_atoms_Å": ["Fe 0.00 0.00 0.00", "Ag 0.00 -2.00 2.00", "Ag -2.00 2.00 0.00", "Ag -2.00 0.00 2.00", "Ag 0.00 2.00 2.00", "Ag 2.00 -2.00 0.00", "Ag -2.00 0.00 -2.00", "Ag 0.00 2.00 -2.00", "Ag 2.00 2.00 0.00", "Ag 2.00 0.00 -2.00", "Ag -2.00 -2.00 0.00", "Ag 2.00 0.00 2.00", "Ag 0.00 -2.00 -2.00"]}, "change_in_the_cell's_moment_μB": {"PBEsol": 2.9}, "guest's_moment_μB": {"PBEsol": 3.0}, "Bader_charges_and_volumes_in_PBEsol": "Fe +0.48 e and 13.1 Å³", "elastic_dipole_eV": {"PBEsol": [-2.8, -2.8, -2.8, 0.0, 0.0, 0.0]}, "relaxation_volume_Å3": {"PBEsol": -3.8}, "agreement_of_the_methods": "Each of the defect's volumes and slopes has 3 methods. Of the 2 that aren't close to zero, they agree on every sign, and their range is a median 27% of the largest size.", "series_in_PBEsol": {"hydrostatic_pressure": {"volume_change_%": [-1.5, 0.0, 1.5], "pressure_GPa": [1.87, 0.0, -1.7], "defect": {"change_in_formation_energy_meV": [-44, 0, 41], "mean_distance_from_Fe_to_its_12_nearest_Ag_Å": [2.813, 2.827, 2.842]}}, "biaxial_strain_on_(1 1 1)": {"strain_%": [-2.0, -1.0, 0.0, 1.0, 2.0], "stress_GPa": [-4.72, -2.18, 0.0, 1.84, 3.35], "volume_change_per_unit_strain": 1.12, "defect": {"change_in_formation_energy_meV": [-69, -32, 0, 32, 62], "mean_distance_from_Fe_to_its_12_nearest_Ag_Å": [2.807, 2.817, 2.827, 2.838, 2.848]}}, "uniaxial_stress_along_[1 0 0]": {"strain_%": [-1.0, 0.0, 1.0], "stress_GPa": [-0.51, 0.0, 0.56], "volume_change_per_unit_strain": 0.15, "defect": {"change_in_formation_energy_meV": [-5, 0, 4], "mean_distance_from_Fe_to_its_12_nearest_Ag_Å": [2.826, 2.827, 2.829]}}}, "run_times": ["PBEsol relaxation, in the DFT code (108 atoms): 83 s on 32 vCPUs (Intel Xeon).", "PBEsol relaxation and search for lower states of the perfect supercell, in the DFT code (108 atoms): 148 s on 16 vCPUs (AMD EPYC).", "PBEsol relaxation and search for lower states, in the DFT code (108 atoms): 290 s on 32 vCPUs (AMD EPYC).", "PBEsol relaxations and searches for lower states under strain of the perfect supercell, in the DFT code, 2 runs (108 atoms): 435 to 941 s each on 16 vCPUs (AMD EPYC).", "PBEsol relaxations and searches for lower states under strain, in the DFT code, 3 runs (108 atoms): 344 to 1,916 s each on 32 vCPUs (AMD EPYC, Intel Xeon).", "PBEsol relaxations and searches for lower states under strain of the perfect supercell, in the DFT code, in which at least one calculation stopped for want of memory (108 atoms): 2,046 s on 16 vCPUs (AMD EPYC).", "PBEsol relaxations and searches for lower states under strain of the perfect supercell, in the DFT code (108 atoms): 1,536 s on 32 vCPUs (Intel Xeon).", "r²SCAN relaxation and search for lower states of the perfect supercell, in the DFT code (108 atoms): 172 s on 16 vCPUs (AMD EPYC).", "r²SCAN relaxation and search for lower states, in the DFT code (108 atoms): 1,891 s on 32 vCPUs (Intel Xeon).", "RPBE relaxation and search for lower states of the perfect supercell, in the DFT code (108 atoms): 187 s on 16 vCPUs (AMD EPYC).", "RPBE relaxation and search for lower states, in the DFT code (108 atoms): 1,129 s on 32 vCPUs (AMD EPYC)."]}